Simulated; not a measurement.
{"formula": "Sr2CrF8", "space_group": "C2/m", "property": "band gap", "method": {"name": "HSE06, without phonons or spin–orbit coupling", "program": "dft", "known_error": "In our tests on 44 magnetic insulators of 3d metals, HSE06 missed the measured gap, mostly an edge of absorption, by 0.7 eV on average, and was usually too wide."}, "notes": ["The least direct gap is taken within one spin.", "Excitations within a partly filled d shell can absorb light far below this gap.", "Coordinates of k are in the reciprocal axes of the conventional cell.", "The remaining notes are on the crystal's structure and ground state.", "r²SCAN+U can choose the wrong magnetic order, or give one to a crystal that really has none."], "caution": "The crystal's structure or ground state is in some doubt; see the notes after the results.", "structure": {"cell": {"a": 9.916, "b": 7.504, "c": 4.685, "beta": 110.28}, "sites": [["Sr", "4i", 0.3366, 0, 0.6396], ["Cr", "2a", 0, 0, 0], ["F", "4i", 0.1114, 0, 0.7732], ["F", "4i", 0.4062, 0, 0.1901], ["F", "8j", 0.12, 0.171, 0.2487]], "relaxed_in": "r²SCAN+U (U = 1 eV on Cr)", "starting_structure": "a calculated one from the Alexandria database"}, "values": {"band_gap_eV": 3.01, "gap_type": "indirect, but nearly direct", "valence_top_at": "zone-boundary point k = (0.5, 0.5, −0.5)", "conduction_bottom_at": "zone-boundary point k = (0, 0, 0.5)", "least_direct_gap_eV": 3.03, "least_direct_gap_at": "zone-boundary point k = (0, 0, 0.5)", "sizes_of_the_largest_moments_within_atomic_spheres_μB": {"Cr": 1.61}}, "ground_state": {"method": "r²SCAN+U", "program": "dft", "energy_above_hull_meV_per_atom": 17, "band_gap_eV": 1.02, "magnetic_order": "ferromagnetic", "kind_of_order_is_decided_in_this_method": false}, "notes_on_the_results": {"notes": ["Both edges belong to the majority spin.", "The remaining notes are on the crystal's structure and ground state.", "The magnetic order is undecided, since the lowest states are too close to rank with confidence.", "The gap depends on the order: in r²SCAN+U and on the same k-points, another state, with opposed spins and no net moment, has a gap that is 0.14 eV wider."]}, "run_times": {"this_property": ["HSE06 single point with band energies (11 atoms, 45 k-points, bands at 6 k-points, spin-polarised): 21 s on 16 vCPUs (AMD EPYC)."]}}